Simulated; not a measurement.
{"fragment": "CH2NH2", "formula": "CH4N", "face": "Al₃Ta(110)", "about": "Part of a network of reactions for the thermal atomic layer deposition of Al3Ta on itself. The slab was cut from the crystal at rev-vdW-DF2's lattice (a = 3.846, c = 8.550 Å), and is 8.1 Å thick, with its lowest 57% of atoms held and Al outermost. In rev-vdW-DF2 it had the lowest surface energy of 23 endings of 9 low-index faces that aren't polar, each in its smallest cell, at chemical potentials midway between those of the film's equilibria with its two neighbouring solids. In rev-vdW-DF2's tests of this slab with Cl, CO and an adatom, a finer k-mesh than the energies' moved an energy of adsorption by up to 0.01 eV (0.7%), a wider cell (where the site was the same) by 0.01 eV (0.6%), and more held layers by 0.04 eV (2.3%), where the percentages are of those energies' mean size.", "method": "Plane-wave PAW DFT. rev-vdW-DF2 made the structures and vibrations, from starts that learned potentials proposed, and r²SCAN+rVV10, optB88-vdW and RPBE are single points on those structures. optB88-vdW is close kin to rev-vdW-DF2, so their agreement shows little, and RPBE has no dispersion, so it binds large fragments too weakly. A star marks what is adsorbed. Each fragment is alone in its cell on a clean face, where a film that grows is crowded and rough. Energies are electronic, with no zero-point energy unless they say so. The slab is Al66Ta18, with its lowest 48 atoms held, in a cell of 1.40 nm² by 25 Å, with a dipole correction. Its k-mesh is 2×2 shifted for structures and 3×3 for energies, which are extrapolated from a Gaussian smearing of 0.2 eV. Each energy had a search for lower electronic states. rev-vdW-DF2's also tested for a magnet, and the other methods have spin only where it found one. Free molecules and solids were relaxed in rev-vdW-DF2 too, in cells and meshes of their own, and each method has one cutoff for them and the slab. Atoms count as bonded within 1.22 times the sum of their covalent radii plus 0.1 Å, and hollows of different stacking aren't told apart. Wavenumbers are with the slab held still, so by the reduced mass the stretch of a bond to one of its atoms is too low, by up to about half where that atom is much the lighter.", "search": "The learned potential PET-MAD relaxed 40 starts, which were made by docking it at random sites. It then tried 16 changes to the lowest. Another learned potential relaxed 96 more starts. DFT relaxed 2 of the proposed structures.", "known_errors": ["Against 9 binding energies of H, O and small molecules on Ru, Rh and Ir, derived from measurements, the mean absolute error was 0.33 eV (29% of the mean size) in rev-vdW-DF2, 0.49 (43%) in r²SCAN+rVV10, 0.33 (29%) in optB88-vdW and 0.29 (25%) in RPBE. In rev-vdW-DF2, all of them were too strong. RPBE's error is mostly that of NH₃ and two alkanes, which it binds too weakly or not at all. In rev-vdW-DF2, 7 differences between them of over 0.2 eV (0.61 on average) were 25% off, and 100% had the right sign. So rev-vdW-DF2 missed our pass mark (0.2 eV and 25%, with differences under 50% off and 85% right in sign). Trends between faces are barely tested. No measured case had a halogen, a precursor or a large ligand, or was on Mo or a compound.", "A random 75 early fragments were searched again, about three times as hard and from another seed. In rev-vdW-DF2 that found a state over 0.1 eV lower (3% of a mean formation energy) in 6 of them, by at most 0.8 eV. The larger ones among them had had about 50 to 65 starts on PET-MAD, where later ones have 112."], "formation_energy_eV": {"reaction": "CH4(g) + NH3(g) → CH2NH2* + 1.5 H2(g)", "rev-vdW-DF2": 0.31, "r²SCAN+rVV10": 0.4, "optB88-vdW": 0.25, "RPBE": 0.93, "range": "0.68 eV, 144% of their mean size (0.15 eV without RPBE)", "signs": "agree"}, "in_rev-vdW-DF2": {"bonded": "C to 1 Al; N to 1 Al", "bonds_to_the_slab_Å": {"C1–Al(s)": [2.05], "N4–Al(s)": [2.03]}, "own_bonds_Å": {"C1–H2": 1.1, "C1–H3": 1.1, "C1–N4": 1.51, "N4–H5": 1.03, "N4–H6": 1.03}, "bader_charge_e": -0.81, "bader_charges_e": {"C1": -0.34, "H2": 0.0, "H3": -0.01, "N4": -1.19, "H5": 0.36, "H6": 0.37}, "work_function_eV": {"clean": 4.01, "with_it": 3.61}, "largest_move_of_a_slab_atom_Å": 0.2, "poses_and_their_eV_above_it_on_the_structures_mesh": [["C to 1 Al; N to 1 Al", 0.0], ["C to 1 Al; N to 1 Al", 0.03]], "structure_Å": "C1 0.00 0.00 2.07; H2 -0.01 1.09 2.25; H3 0.54 -0.48 2.90; N4 -1.44 -0.46 2.04; H5 -2.02 0.00 2.75; H6 -1.47 -1.47 2.23; Al(s) 0.78 -0.29 0.19; Al(s) -2.02 -0.32 0.09"}, "run_times": ["a search for a fragment's poses with the learned potential PET-MAD (90 atoms): 231 s on 16 vCPUs (Intel Xeon).", "relaxations with a learned potential, and not DFT (90 atoms): 20 s on one shared H100.", "rev-vdW-DF2 relaxation of a slab, 3 runs (84 to 90 atoms): 35 to 307 s each on 16 vCPUs (AMD EPYC, Intel Xeon).", "rev-vdW-DF2 single point on a slab, with a search for lower electronic states, 3 runs (84 to 90 atoms): 18 to 240 s each on 16 vCPUs (AMD EPYC).", "r²SCAN+rVV10 single point on a slab, with a search for lower electronic states, 2 runs (84 to 90 atoms): 126 to 208 s each on 16 vCPUs (AMD EPYC, Intel Xeon).", "optB88-vdW single point on a slab, with a search for lower electronic states, 2 runs (84 to 90 atoms): 29 to 115 s each on 16 vCPUs (AMD EPYC, Intel Xeon).", "RPBE single point on a slab, with a search for lower electronic states, 2 runs (84 to 90 atoms): 28 to 41 s each on 16 vCPUs (AMD EPYC).", "rev-vdW-DF2 force constants of an adsorbate by finite differences in the DFT code (90 atoms): 424 s on 16 vCPUs (AMD EPYC)."]}